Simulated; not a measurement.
{"formula": "Rh2WGa", "space_group": "P4/mmm", "property": "electric field gradients and quadrupole couplings", "method": {"name": "r²SCAN", "program": "dft", "known_error": "In our tests on 74 crystals, 83 quadrupole couplings of various elements lay typically 10% from the measured ones, and within 25% four times in five, though small ones can be far off."}, "notes": ["The gradients are for atoms at rest. Vzz is the tensor's principal value of largest size. A coupling is the size of eQVzz/h, for the isotope's tabulated quadrupole moment Q (Stone, IAEA, INDC(NDS)-0833, 2021).", "Spin–orbit coupling is left out, which can move the gradients at and beside W. In our tests it moved some heavy elements' by next to nothing, and Bi's in Bi₂Se₃ by over half.", "We haven't compared a gradient at W with measurement, so the known error doesn't cover it."], "caution": "Some of these results are doubtful; see the notes after them.", "values": {"sites": {"Rh": {"Vzz_1e21_V_per_m2": 2.9, "asymmetry": 0.0}, "W": {"Vzz_1e21_V_per_m2": 6.41, "asymmetry": 0.0}, "Ga": {"Vzz_1e21_V_per_m2": -2.2, "asymmetry": 0.0, "Vzz_axis": "along c", "isotope": "69Ga", "quadrupole_coupling_size_MHz": 9.11, "highest_NQR_line_MHz": 4.55}}}, "structure": {"cell": {"a": 2.815, "c": 7.086}, "sites": [["Rh", "2g", 0, 0, 0.2645], ["W", "1c", 0.5, 0.5, 0], ["Ga", "1d", 0.5, 0.5, 0.5]], "relaxed_in": "r²SCAN", "starting_structure": "a calculated one from the Alexandria database"}, "ground_state": {"method": "r²SCAN", "program": "dft", "energy_above_hull_meV_per_atom": 15, "magnetic_order": "none"}, "notes_on_the_results": {"notes": ["By Löwdin's projections, Ga's p orbital along the axis of Vzz holds 0.85 electrons, and the two across it 0.74 each on average. These counts move charge from anions to cations, so they compare only between sites with like neighbours, and to about 0.03 electron. In our tests an imbalance of under 0.2 electron followed the gradient poorly.", "At Rh and W, a coarser mesh of k-points may change the gradient by up to a quarter, or by 0.04 × 10²¹ V/m² where it is small."]}, "run_times": {"this_property": ["r²SCAN single point with electric field gradients (4 atoms, 17,248 k-points): 14 s on 16 vCPUs (AMD EPYC).", "r²SCAN single point with electric field gradients (4 atoms, 7,056 k-points): 30 s on 4 vCPUs (AMD EPYC).", "r²SCAN single point (4 atoms, 3,888 k-points): 24 s on 4 vCPUs (AMD EPYC).", "Together these used 7.3 vCPU-minutes."]}}